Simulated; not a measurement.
{"formula": "RbFeBr3", "space_group": "C2/c", "property": "refractive index and optical absorption", "method": {"name": "r²SCAN+U+rVV10 by independent particles, moved to HSE06's gap, without excitons, local fields, phonons or spin–orbit coupling", "program": "dft", "known_error": "We have no test on magnets, and in our tests on 54 other crystals with direct gaps over 1.2 eV, it missed the refractive index measured below the gap by 3% on average."}, "notes": ["In a magnet one shift for all transitions is crude, and those within an ion's own shell, which colour many such crystals, are missing.", "The onsets share the error of HSE06's gap. In our tests on 44 magnetic insulators of 3d metals, HSE06 missed the measured gap, mostly an edge of absorption, by 0.7 eV on average, and was usually too wide.", "The remaining notes are on the crystal's structure and ground state.", "In our tests on five chlorides and bromides, the gap in r²SCAN with a U was up to 1.5 eV too narrow.", "r²SCAN+U+rVV10 can choose the wrong magnetic order, or give one to a crystal that really has none.", "With a U, an order of the d orbitals can distort a crystal far more than it really does."], "structure": {"cell": {"a": 7.338, "b": 12.854, "c": 6.316, "beta": 94.09}, "sites": [["Rb", "4e", 0, 0.3283, 0.25], ["Fe", "4a", 0, 0, 0], ["Br", "4e", 0, 0.8337, 0.25], ["Br", "8f", 0.2495, 0.0807, 0.2829]], "relaxed_in": "r²SCAN+U+rVV10 (U = 2.5 eV on Fe)", "starting_structure": "a calculated one, made by putting other elements into a structure from the Materials Project or the Crystallography Open Database and relaxing it with the learned potential PET-OMat"}, "values": {"refractive_index_at_long_wavelengths": 1.85, "electronic_permittivity": 3.43, "refractive_index_at_589_nm": 1.9, "refractive_index_at_589_nm_by_polarisation": {"at 32° from a": 1.88, "along b": 1.88, "at 28° from c": 1.93}, "birefringence_at_long_wavelengths": 0.039, "birefringence_at_589_nm": 0.048, "abbe_number": 26, "onset_of_direct_absorption_at_1_per_μm_eV": 3.92, "onset_above_band_gap_eV": 0.13, "onset_of_direct_absorption_at_10_per_μm_eV": 4.62, "direct_absorption_at_589_nm_per_μm": 0, "efficiency_of_an_ideal_solar_cell_0.5_μm_thick_by_direct_absorption_percent": 0.1}, "ground_state": {"method": "r²SCAN+U+rVV10", "program": "dft", "energy_above_hull_meV_per_atom": 0, "magnetic_order": "antiferromagnetic"}, "notes_on_the_results": {"notes": ["Every transition is moved up by 0.65 eV, which makes the least direct gap 3.79 eV, as in HSE06. That is also its band gap.", "The transition across r²SCAN+U+rVV10's least direct gap is forbidden or nearly so: its Kane energy 2|p|²/m is under 0.01 eV. No transition at that point up to 3.0 eV higher has a mean Kane energy of 1 eV.", "Some polarisation reaches 1 per μm at 3.90 eV, and at 4.18 eV all of them do, a spread of 0.28 eV. The first polarisation lies at 37° from c and the last at 17° from c, 54° apart. In between, the strongest absorption falls back to 1.9 per μm, at 3.99 eV.", "Up to 11 eV, the mean ε₂, smoothed by 0.1 eV, has peaks of 1.9 at 4.9 eV, 2.1 at 6.5 eV and 5.3 at 9.2 eV.", "The remaining notes are on the crystal's structure and ground state.", "The crystal's relaxation began in space group P6_3/mmc with 10 atoms in the primitive cell, and didn't keep that symmetry."]}, "run_times": {"this_property": ["HSE06 single point with band energies (20 atoms, 8 k-points, bands at 4 k-points, spin-polarised): 31 s on 16 vCPUs (AMD EPYC).", "r²SCAN+U+rVV10 single point with independent-particle optics (20 atoms, 64 k-points, 216 bands, k·p interpolation between the k-points, spin-polarised): 71 s on 16 vCPUs (AMD EPYC).", "r²SCAN+U+rVV10 single point with independent-particle optics (20 atoms, 64 k-points, 1 k-point for the optics, 64 empty bands, spin-polarised): 2.5 min on 16 vCPUs (Intel Xeon).", "Together these used 67 vCPU-minutes."]}}